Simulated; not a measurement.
{"formula": "BaYbSi4N7", "space_group": "P6_3mc", "property": "effective masses", "method": {"name": "r²SCAN without spin–orbit coupling or phonons, as the bare bands' conductivity masses, averaged over each edge's carriers at 300 K", "program": "The DFT code and BoltzTraP2 26.3.1", "known_error": "We have no test on magnets or on bands as narrow as its electrons', whose masses depend strongly on the functional, and whose real carriers often hop as small polarons."}, "notes": ["A carrier's mass is the harmonic mean over directions.", "The distance to the next band is the least at one k-point, among the states within 0.1 eV of the edge.", "The masses are averaged over magnetic domains.", "A density-of-states mass is that of one band with both spins which would hold as many carriers.", "Spin–orbit coupling on its heavy atoms can change the masses markedly.", "The moments are held in their order, which a real crystal may have lost at 300 K. Another order, even of nearly the same energy, can halve or double a heavy mass.", "The remaining notes are on the crystal's structure and ground state.", "r²SCAN binds trivalent Yb too weakly, by about 0.6 eV for each Yb atom beyond its usual error, and divalent YbCl₂ by 0.4, in our tests against measurement. It also puts Yb's filled 4f levels too high, which narrows the gap of a compound of divalent Yb or closes it.", "Beside the open 4f shell of trivalent Ce, Eu or Yb, the gap in r²SCAN usually opens at the 4f levels, and was 4 to 8 times too narrow in our tests on five oxides.", "r²SCAN can choose the wrong magnetic order, or give one to a crystal that really has none."], "caution": "Some of these results are doubtful; see the notes after them.", "structure": {"cell": {"a": 6.024, "c": 9.819}, "sites": [["Ba", "2b", "1/3", "2/3", 0], ["Yb", "2b", "1/3", "2/3", 0.3736], ["Si", "2a", 0, 0, 0.4508], ["Si", "6c", 0.1741, 0.8259, 0.6837], ["N", "2a", 0, 0, 0.2596], ["N", "6c", 0.1536, 0.8464, 0.5104], ["N", "6c", 0.4885, 0.5115, 0.7372]], "relaxed_in": "r²SCAN", "starting_structure": "a calculated one from the Materials Project"}, "values": {"electron_mass_mₑ": 9.2, "electron_masses_by_direction_mₑ": {"in the ab plane": 6.9, "along c": 27}, "electron_density_of_states_mass_mₑ": 5.6, "effective_density_of_conduction_states_at_300_K_per_cm3": 3.3e+20, "conduction_bottom_at": "M", "distance_to_the_next_conduction_band_of_its_spin_eV": 0.0, "distance_to_the_conduction_bottom_of_the_other_spin_eV": 3.12, "hole_mass_mₑ": 2.1, "hole_masses_by_direction_mₑ": {"in the ab plane": 8.6, "along c": 0.82}, "hole_density_of_states_mass_mₑ": 4.4, "effective_density_of_valence_states_at_300_K_per_cm3": 2.3e+20, "valence_top_at": "M", "distance_to_the_next_valence_band_of_its_spin_eV": 0.18, "distance_to_the_valence_top_of_the_other_spin_eV": 0.03}, "ground_state": {"method": "r²SCAN", "program": "dft", "energy_above_hull_meV_per_atom": 0, "magnetic_order": "ferromagnetic", "kind_of_order_is_decided_in_this_method": false}, "notes_on_the_results": {"notes": ["The valence band comes within 0.02 eV of its top at M too.", "The gap of these bands, 0.42 eV, is well under HSE06's, 3.58, so their edges may be other states than the real ones, or have other shapes."]}, "run_times": {"this_property": ["r²SCAN single point with band energies, 5 runs (26 atoms, 120 k-points, spin-polarised): from 1.8 min (bands at 40 k-points) to 4.4 min (bands at 320 k-points) on 16 vCPUs (AMD EPYC), summing to 15 min.", "BoltzTraP2, band interpolation and Boltzmann transport (26 atoms, 9 bands, 503 irreducible k-points): 8 s on 4 vCPUs (AMD EPYC).", "Together these used 4.1 vCPU-hours."]}}